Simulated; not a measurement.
{"formula": "ZrNiRhAu", "space_group": "Pmmm", "property": "relaxed structure and formation energy", "method": {"name": "r²SCAN", "program": "our DFT code", "known_error": "On alloys and other crystals with few anions or none in our tests, it missed measured formation enthalpies by 0.05 eV per atom and volumes by 1.5% on average. Its competing phases and elements may have used any of our builds. Put on one zero, their energies agreed within 0.13 meV per atom in nine of ten, but about one magnetic run in fifty ended in another state."}, "notes": ["A learned potential took the relaxation's first steps, and DFT finished it. No distortion of lower symmetry was looked for, except any that an order of spins or orbitals brings, so the crystal may be unstable against one.", "The values with spin–orbit coupling rest on a further run, with no atom moved. All the others leave it out. In our tests on six compounds, our DFT code and VASP differed by 0.01 eV per atom on average in the coupling's effect on the formation energy.", "The hull is built from a list of measured and predicted phases of these elements, in the same method. Most of those were relaxed by a learned potential and then loosely by DFT, which in a few left the potential's cell as it was.", "In our tests the cohesive energies of 22 transition metals missed by 0.4 eV per atom on average, and a compound carries its elements' errors in proportion.", "The states at the Fermi level are averaged over about 0.1 eV.", "The formation energy is relative to ω-Zr (lower in r²SCAN than its usual form), ferromagnetic fcc Ni, fcc Rh and fcc Au.", "Our list of phases has no other structure of this formula, so none was compared."], "values": {"formation_energy_eV_per_atom": -0.603, "energy_above_hull_meV_per_atom": 21, "cohesive_energy_eV_per_atom": 5.4, "band_gap_eV": 0.0, "states_at_fermi_level_per_eV_per_atom": 0.15, "unenhanced_sommerfeld_coefficient_mJ_per_K2_per_mol_of_atoms": 0.35, "density_g_per_cm3": 12.21, "volume_Å3_per_atom": 15.29, "magnetic_order": "none", "formation_energy_with_spin_orbit_eV_per_atom": -0.623, "band_gap_with_spin_orbit_eV": 0.0, "states_at_fermi_level_with_spin_orbit_per_eV_per_atom": 0.14, "dimensions_of_bonding": 3, "is_polar": false, "nearest_neighbours_Å": {"Ni–Au": 2.71, "Zr–Rh": 2.71}, "neighbours": {"Zr": "4 Rh at 2.71 Å, 4 Ni at 2.80 Å and 4 Au at 2.87 Å [cuboctahedron]", "Ni": "4 Au at 2.71 Å, 4 Zr at 2.80 Å and 4 Rh at 2.87 Å [cuboctahedron]", "Rh": "4 Zr at 2.71 Å, 4 Au at 2.80 Å and 4 Ni at 2.87 Å [cuboctahedron]", "Au": "4 Ni at 2.71 Å, 4 Rh at 2.80 Å and 4 Zr at 2.87 Å [cuboctahedron]"}, "shortest_distances_of_other_pairs_Å": {"Zr–Zr": 3.73, "Ni–Ni": 3.73, "Rh–Rh": 3.73, "Au–Au": 3.73}, "lowest_mixture_of_other_formulas": [{"formula": "ZrNi4Au", "space_group": "F-43m", "share_of_atoms": 0.375, "formation_energy_eV_per_atom": -0.429, "structure_is_from": "Alexandria"}, {"formula": "Zr2Rh3Au", "space_group": "P-3m1", "share_of_atoms": 0.375, "formation_energy_eV_per_atom": -0.814, "structure_is_by_analogy": true}, {"formula": "ZrRhAu2", "space_group": "P4/nmm", "share_of_atoms": 0.25, "formation_energy_eV_per_atom": -0.633, "structure_is_by_analogy": true}], "energy_above_that_mixture_meV_per_atom": 21}, "structure": {"cell": {"a": 3.732, "b": 3.929, "c": 4.172}, "sites": [["Zr", "1a", 0, 0, 0], ["Ni", "1d", 0.5, 0, 0.5], ["Rh", "1f", 0.5, 0.5, 0], ["Au", "1g", 0, 0.5, 0.5]], "relaxed_in": "r²SCAN", "before_relaxation": {"source": "a calculated one from the Alexandria database", "space_group": "Pmmm", "cell": {"a": 3.777, "b": 3.972, "c": 4.214}, "sites": [["Zr", "1a", 0, 0, 0], ["Ni", "1d", 0.5, 0, 0.5], ["Rh", "1f", 0.5, 0.5, 0], ["Au", "1g", 0, 0.5, 0.5]]}}, "notes_on_the_results": {"notes": ["No lower state came from starting with parallel spins.", "Its electrons could fill whole bands, but these overlap the next by at least 1.35 eV."]}, "run_times": {"relaxation_and_ground_state": ["The learned potential PET-OMat, first guess at the structure, which DFT may not use (4 atoms): 9 s on 4 vCPUs (Intel Xeon).", "Our DFT code, r²SCAN single point, 4 runs (4 atoms): from 6 s (504 k-points, light settings) to 12 s (504 k-points, spin-polarised, light settings) on 4 vCPUs (AMD EPYC), summing to 38 s.", "Our DFT code, r²SCAN relaxation (4 atoms, 588 k-points, 5 steps): 13 s on 4 vCPUs (AMD EPYC).", "Our DFT code, r²SCAN relaxation (4 atoms, 3,432 k-points, 5 steps): 13 s on 16 vCPUs (AMD EPYC).", "Our DFT code, r²SCAN single point with band energies (4 atoms, 720 k-points, bands at 530 k-points): 13 s on 4 vCPUs (AMD EPYC).", "Our DFT code, r²SCAN single point with density of states (4 atoms, 2,662 k-points): 22 s on 4 vCPUs (AMD EPYC).", "Our DFT code, r²SCAN+SOC single point with density of states (4 atoms, 2,662 k-points): 18 s on 16 vCPUs (AMD EPYC).", "Together these used 15 vCPU-minutes."]}}